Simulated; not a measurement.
{"formula": "Cr5As4", "space_group": "I4/m", "property": "magnetic ground state among collinear orders", "method": {"name": "r²SCAN", "program": "dft", "known_error": "On metals of V to Ni other than oxides and halides in our tests, it told rightly whether a magnet has a net moment or is an antiferromagnet in 82 of 96, made strong magnets' net moments 14% too large on average, and gave moments to 13 of 22 that have no magnetic order. Its competing phases and elements may have used any of our builds. Put on one zero, their energies agreed within 0.13 meV per atom in nine of ten, but about one magnetic run in fifty ended in another state."}, "notes": ["The moments are spins alone, and a site's is that within a sphere whose radius is about 0.4 of its atom's shortest bond.", "A label such as Cr1 counts that element's sites, in the structure's order.", "r²SCAN puts the magnetic metals Cr, Fe and Co too low in energy beside many of their compounds, so one that has been made can seem unstable, most of all where that element is among its competing phases.", "Plain r²SCAN's moments in the antiferromagnetic metals that we tested were about right where the measured ones are large, but 1 to 2 μB too high where those are about 2 μB or less. Plain r²SCAN also gives moments, small or large, to many metals that have no magnetic order.", "r²SCAN's large moments on Cr made several metals' volumes over 5% too large in our tests."], "caution": "Some of these results are doubtful; see the notes after them.", "structure": {"cell": {"a": 9.278, "c": 3.515}, "sites": [["Cr", "2a", 0, 0, 0], ["Cr", "8h", 0.3069, 0.3851, 0], ["As", "8h", 0.063, 0.272, 0]], "relaxed_in": "r²SCAN", "starting_structure": "a calculated one, made by putting other elements into a structure from the Materials Project or the Crystallography Open Database and relaxing it with the learned potential PET-OMat"}, "values": {"magnetic_order": "antiferromagnetic", "kind_of_order_is_decided_in_this_method": true, "net_moment_μB_per_formula_unit": 0.0, "site_moments_μB": {"Cr1": [2.75, -2.75], "Cr2": [2.77, -2.77], "As": [0.08, -0.08]}, "list_of_orders": [{"order": "the ground state's order (spins opposed in all of the Cr1–Cr2 pairs at 2.73 Å and all of the Cr2–Cr2 pairs at 3.24 Å)", "energy_meV_per_magnetic_atom": -84}, {"order": "spins opposed in all of the Cr1–Cr2 pairs at 2.73 Å and none of the Cr2–Cr2 pairs at 3.24 Å", "energy_meV_per_magnetic_atom": 0}, {"order": "spins opposed in half of the Cr1–Cr2 pairs at 2.73 Å and half of the Cr2–Cr2 pairs at 3.24 Å", "energy_meV_per_magnetic_atom": 65}]}, "ground_state": {"method": "r²SCAN", "program": "dft", "energy_above_hull_meV_per_atom": 86}, "notes_on_the_results": {"notes": ["By their coarse meshes of k-points, the list's energies can be several meV off.", "Spins are opposed in all of the Cr1–Cr2 pairs at 2.73 Å and in none of the Cr2–Cr2 pairs at 2.95 Å. The spins form alternating (001) layers, 1.8 Å apart.", "This is the lowest state found from 24 collinear starts. The list's distances and energies, per Cr, are from rougher runs with fewer k-points, on one structure close to the final one. With the two compared states relaxed and with the full k-points, this state lies 41 meV per Cr below the state that parallel spins led to. Some spins of a parallel start turned over by themselves, so there is no relaxed parallel state to compare with. The list leaves out further states, from +82 up."]}}